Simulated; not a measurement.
{"formula": "K3La3ZrS8", "space_group": "R-3m", "property": "electric field gradients and quadrupole couplings", "method": {"name": "r²SCAN+rVV10", "program": "dft", "known_error": "In our tests on 74 crystals, 83 quadrupole couplings of various elements lay typically 10% from the measured ones, and within 25% four times in five, though small ones can be far off."}, "notes": ["The gradients are for atoms at rest. Vzz is the tensor's principal value of largest size. A coupling is the size of eQVzz/h, for the isotope's tabulated quadrupole moment Q (Stone, IAEA, INDC(NDS)-0833, 2021). A site's number counts its element's sites in the structure's order.", "The remaining notes are on the crystal's structure and ground state.", "The gap in r²SCAN+rVV10 is typically 20 to 30% too narrow, by our tests."], "values": {"sites": {"K": {"Vzz_1e21_V_per_m2": -1.54, "asymmetry": 0.19, "isotope": "39K", "quadrupole_coupling_size_MHz": 2.25, "highest_NQR_line_MHz": 1.13}, "La": {"Vzz_1e21_V_per_m2": 8.65, "asymmetry": 0.2, "Vzz_axis": "at 81° to its shortest bond (to S)", "isotope": "139La", "quadrupole_coupling_size_MHz": 43.1, "highest_NQR_line_MHz": 9.19}, "Zr": {"Vzz_1e21_V_per_m2": 1.19, "asymmetry": 0.0, "isotope": "91Zr", "quadrupole_coupling_size_MHz": 5.06, "highest_NQR_line_MHz": 1.52}, "S1": {"Vzz_1e21_V_per_m2": 1.32, "asymmetry": 0.0, "isotope": "33S", "quadrupole_coupling_size_MHz": 2.21, "highest_NQR_line_MHz": 1.1}, "S2": {"Vzz_1e21_V_per_m2": 1.95, "asymmetry": 0.47, "isotope": "33S", "quadrupole_coupling_size_MHz": 3.28, "highest_NQR_line_MHz": 1.7}}}, "structure": {"cell": {"a": 8.303, "c": 22.014}, "sites": [["K", "9d", 0.5, 0, 0.5], ["La", "9e", 0.5, 0, 0], ["Zr", "3a", 0, 0, 0], ["S", "6c", 0, 0, 0.262], ["S", "18h", 0.1514, 0.8486, 0.0656]], "relaxed_in": "r²SCAN+rVV10", "starting_structure": "a calculated one from the Alexandria database"}, "ground_state": {"method": "r²SCAN+rVV10", "program": "dft", "energy_above_hull_meV_per_atom": 34, "magnetic_order": "none"}, "run_times": {"this_property": ["r²SCAN+rVV10 single point with electric field gradients (15 atoms, 108 k-points): 49 s on 4 vCPUs (Intel Xeon)."]}}